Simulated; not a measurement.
{"formula": "SrMnSeO6", "space_group": "P312", "property": "Bader charges", "method": {"name": "r²SCAN+U (U = 1.7 eV on Mn), with Bader's analysis of the density", "program": "our DFT code", "known_error": "In our tests on over 100 crystals, our DFT code's and VASP's mean charges of an element differed by 0.01 e in the median, and by about 0.3 e at most, in perchlorates, where our DFT code's match a calculation with all the electrons."}, "notes": ["A Bader charge is not an oxidation state: in a salt it's usually smaller, and in an alloy it also counts how the atoms share the space.", "Our own script averages the atoms' charges, and gives any maximum of the density on a bond between two like atoms of a non-metal or metalloid to those atoms.", "The remaining notes are on the crystal's structure and ground state.", "In our tests on oxides, the gap in r²SCAN with a U missed measured ones by 0.5 eV on average, and was about as often too wide as too narrow.", "r²SCAN+U can choose the wrong magnetic order, or give one to a crystal that really has none."], "structure": {"cell": {"a": 4.91, "c": 5.411}, "sites": [["Sr", "1a", 0, 0, 0], ["Mn", "1d", "1/3", "2/3", 0.5], ["Se", "1f", "2/3", "1/3", 0.5], ["O", "6l", 0.3873, 0.0145, 0.6902]], "relaxed_in": "r²SCAN+U (U = 1.7 eV on Mn)", "starting_structure": "a calculated one, made by putting other elements into a structure from the Materials Project or the Crystallography Open Database and relaxing it with the learned potential PET-OMat"}, "values": {"mean_charges_e": {"Sr": 1.72, "Mn": 2.01, "Se": 2.92, "O": -1.11}, "mean_basin_volumes_Å3": {"Sr": 17.4, "Mn": 6.7, "Se": 6.2, "O": 13.8}}, "ground_state": {"method": "r²SCAN+U", "program": "our DFT code", "energy_above_hull_meV_per_atom": 81, "magnetic_order": "antiferromagnetic"}, "run_times": {"this_property": ["Our DFT code, r²SCAN+U single point with Bader charges (18 atoms, 224 k-points, spin-polarised): 64 s on 16 vCPUs (AMD EPYC)."]}}